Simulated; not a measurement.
{"formula": "Ba3Y2O5F2", "space_group": "I4/mmm", "property": "dielectric response", "method": {"name": "r²SCAN perturbation theory, at 0 K", "program": "dft", "known_error": "In our tests against measurements, in r²SCAN, electronic permittivities of main-group and closed-shell compounds were typically 4% too high (65 crystals)."}, "notes": ["The indices and the reflectance, at normal incidence, hold well below the gap and above the vibrations, and the polarisability is by Clausius and Mossotti's relation. A single permittivity is a mean over directions, and the single index and the reflectance follow from the mean electronic permittivity. The principal indices are listed lowest first, and the birefringence is their spread.", "Tensors have x along a and y in the plane of a and b, and a Born tensor is that of the atom at its site's listed position, with a row for each direction of the field. An element's sites are numbered in the structure's order.", "The listed frequencies are harmonic, at Γ and transverse, with each degenerate set given once, and a negative one is imaginary. Stability away from Γ wasn't calculated.", "The remaining notes are on the crystal's structure and ground state.", "The gap in r²SCAN is typically 20 to 30% too narrow, by our tests."], "caution": "Some of these results are doubtful; see the notes after them.", "values": {"static_permittivity": null, "electronic_permittivity": 3.41, "ionic_permittivity": null, "refractive_index": 1.85, "principal_refractive_indices": [1.799, 1.871, 1.871], "birefringence": 0.073, "reflectance_below_the_gap": 0.089, "electronic_polarisability_Å3_per_formula_unit": 23.2, "static_permittivity_tensor": null, "electronic_permittivity_tensor": [[3.5, 0, 0], [0, 3.5, 0], [0, 0, 3.24]], "born_charges_e": [{"site": "Ba1", "mean": 2.57, "tensor": [[2.71, 0, 0], [0, 2.71, 0], [0, 0, 2.29]]}, {"site": "Ba2", "mean": 2.64, "tensor": [[2.53, 0, 0], [0, 2.53, 0], [0, 0, 2.87]]}, {"site": "Y", "mean": 3.58, "tensor": [[3.91, 0, 0], [0, 3.91, 0], [0, 0, 2.92]]}, {"site": "O1", "mean": -2.25, "tensor": [[-1.89, 0, 0], [0, -1.89, 0], [0, 0, -2.98]]}, {"site": "O2", "mean": -2.46, "tensor": [[-3.34, 0, 0], [0, -2.39, 0], [0, 0, -1.66]]}, {"site": "F", "mean": -1.46, "tensor": [[-1.13, 0, 0], [0, -1.13, 0], [0, 0, -2.13]]}], "infrared_active_frequencies_cm-1": [-51, 69, 78, 127, 147, 168, 238, 247, 344, 494, 661], "permittivity_that_each_adds": null, "other_optical_frequencies_cm-1": [45, 92, 120, 161, 180, 191, 204, 235, 283, 402, 494], "highest_polar_longitudinal_frequency_cm-1": 694}, "structure": {"cell": {"a": 4.399, "c": 22.491}, "sites": [["Ba", "2a", 0, 0, 0], ["Ba", "4e", 0, 0, 0.1765], ["Y", "4e", 0, 0, 0.4043], ["O", "2b", 0, 0, 0.5], ["O", "8g", 0, 0.5, 0.1075], ["F", "4e", 0, 0, 0.2947]], "relaxed_in": "r²SCAN", "starting_structure": "a calculated one, made by putting other elements into a structure from the Materials Project or the Crystallography Open Database and relaxing it with the learned potential PET-OMat"}, "ground_state": {"method": "r²SCAN", "program": "dft", "energy_above_hull_meV_per_atom": 21, "magnetic_order": "none"}, "notes_on_the_results": {"notes": ["The static permittivity is too unsure to count as a result. A vibration at Γ is imaginary, at 51i cm⁻¹, so in r²SCAN the crystal would distort, unless zero-point motion or heat holds it. The ions' response holds only at a minimum. Moving the atoms along the vibration at 51i cm⁻¹ would lower the space group to Imm2 or Fmm2, or further, depending on how its components are combined. From the electrons and the real vibrations alone, the static permittivity would be 22.1 in the plane of a and b and 16.9 along c, with a mean of 20.4. That leaves out a polar vibration that came out imaginary or at zero, so a real crystal's value may be far higher for a field along that vibration's dipole.", "The lowest optical vibration's kinetic energy is 74% Ba and 22% O, and the highest one's 93% O.", "By site, the lowest vibration's kinetic energy is 69% Ba1 and 19% O1.", "The structure's symmetry forbids piezoelectricity."]}, "run_times": {"this_property": ["r²SCAN DFPT Γ-point phonons, permittivity and Born charges with their ground state (12 atoms, 49 k-points, further k-points of its own for the field's response): 24 s on 16 vCPUs (Intel Xeon)."]}}